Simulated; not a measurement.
{"formula": "BaSrZnTe3", "space_group": "Pnma", "property": "electric field gradients and quadrupole couplings", "method": {"name": "r²SCAN+rVV10", "program": "dft", "known_error": "In our tests on 74 crystals, 83 quadrupole couplings of various elements lay typically 10% from the measured ones, and within 25% four times in five, though small ones can be far off."}, "notes": ["The gradients are for atoms at rest. Vzz is the tensor's principal value of largest size. A coupling is the size of eQVzz/h, for the isotope's tabulated quadrupole moment Q (Stone, IAEA, INDC(NDS)-0833, 2021). A site's number counts its element's sites in the structure's order.", "Spin–orbit coupling is left out, which can move the gradients at and beside Te. In our tests it moved some heavy elements' by next to nothing, and Bi's in Bi₂Se₃ by over half.", "The remaining notes are on the crystal's structure and ground state.", "The gap in r²SCAN+rVV10 is typically 20 to 30% too narrow, by our tests.", "With spin–orbit coupling a gap in r²SCAN+rVV10 is usually too narrow, so it needn't be nearer the real one than the gap without."], "caution": "Some of these results are doubtful; see the notes after them.", "structure": {"cell": {"a": 9.917, "b": 4.608, "c": 17.998}, "sites": [["Ba", "4c", 0.0797, 0.25, 0.206], ["Sr", "4c", 0.2763, 0.25, 0.9581], ["Zn", "4c", 0.1418, 0.25, 0.6347], ["Te", "4c", 0.1866, 0.25, 0.78], ["Te", "4c", 0.3683, 0.25, 0.559], ["Te", "4c", 0.4969, 0.25, 0.1017]], "relaxed_in": "r²SCAN+rVV10", "starting_structure": "a calculated one from the Open Quantum Materials Database"}, "values": {"sites": {"Ba": {"Vzz_1e21_V_per_m2": -2.08, "asymmetry": 0.58, "isotope": "137Ba", "quadrupole_coupling_size_MHz": 11.9, "highest_NQR_line_MHz": 6.25}, "Sr": {"Vzz_1e21_V_per_m2": 2.6, "asymmetry": 0.47, "isotope": "87Sr", "quadrupole_coupling_size_MHz": 19.2, "highest_NQR_line_MHz": 3.14}, "Zn": {"Vzz_1e21_V_per_m2": -2.84, "asymmetry": 0.15, "Vzz_axis": "at 20° to its shortest bond (to Te)", "isotope": "67Zn", "quadrupole_coupling_size_MHz": 8.37, "highest_NQR_line_MHz": 2.5}, "Te1": {"Vzz_1e21_V_per_m2": 20.8, "asymmetry": 0.14}, "Te2": {"Vzz_1e21_V_per_m2": 23.7, "asymmetry": 0.27}, "Te3": {"Vzz_1e21_V_per_m2": 24.3, "asymmetry": 0.89}}}, "ground_state": {"method": "r²SCAN+rVV10", "program": "dft", "energy_above_hull_meV_per_atom": 39, "magnetic_order": "none"}, "notes_on_the_results": {"notes": ["Where the asymmetry is near 1, Vzz's sign and axis say little.", "The remaining notes are on the crystal's structure and ground state.", "The ground state's band edges weren't searched for again with spin–orbit coupling, so its gap with that may be too wide."]}, "run_times": {"this_property": ["r²SCAN+rVV10 single point with electric field gradients (24 atoms, 60 k-points): 23 s on 16 vCPUs (AMD EPYC)."]}}